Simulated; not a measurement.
{"series": "on α-cristobalite SiO₂(101) with 4.9 single silanols per nm²: first SiCl₄ binds at O–H and loses Cl as HCl; then H₂O replaces the grafted group's Cl with OH, releasing HCl (three times); and in this step a precursor of Si binds at the grafted group's O–H and loses NMe₂ as HNMe₂", "what_changes": "the rest of the precursor", "about": "These values are gathered from the members' own records, and the series may have further members that aren't given here. A pair of members is compared in the methods that have both. The methods disagree on it if two put it in opposite orders, each by more than any stated margin, and it's otherwise too close to tell if one is within that margin. Signs are counted likewise. A percentage is null where the mean size is within the margin. Agreement between methods doesn't show that they're right.", "quantities": [{"quantity": "the barrier from the lowest earlier minimum on the surface to the saddle, in eV", "methods_and_checks": ["Plane-wave PAW DFT on slabs in VASP 6.6.1, with no zero-point terms. A learned potential proposed the structures, r²SCAN+rVV10 converged them, and any other method is a single point on those. This sort of step missed our check against measurements. Against 4 measured apparent activation energies, of silanes with silica's OH and of water with Al–CH₃, with zero-point terms added, r²SCAN+rVV10 was off by 0.27 eV on average (31% of their mean size), and too low in 2. On the same structures the error was 0.26 eV (30%) in HSE06-D3(BJ), 0.28 eV (33%) in rev-vdW-DF2, 0.48 eV (56%) in RPBE. Of 5 differences over 0.3 eV between those cases, r²SCAN+rVV10 had the right sign in 3, and was off by 0.45 eV (55%) on average. One reference was measured in supercritical CO₂, and one is our slope through two measured rates. No barrier of a metal precursor, or on a nitride, was checked. As a rough test of energies, one molecule's ligand exchanges in r²SCAN+rVV10 released this share of a whole cycle's measured heat, which includes the film's condensation: 72% for Al₂O₃. These checks, and any counts of repeated searches, are from calculations in our DFT code, another code. On our DFT code's structures for 81 cases, VASP's barriers and energies differed from that code's by a mean 0.016 eV in r²SCAN+rVV10 (1.4% of their mean size), by 0.009 eV or less in HSE06-D3(BJ) and RPBE (under 1%), and by 0.031 eV in rev-vdW-DF2 (3%). In the 38 quickest of 64 cases that were repeated whole, r²SCAN+rVV10's values differed by a median 0.013 eV (1%). But three of those searches ended with another path or site, and had values up to fourfold, or 1.5 eV, apart. RPBE has no dispersion term, so can put a state that dispersion binds, as it does a large adsorbed molecule, far too high. The methods' agreement is therefore also counted without it. A value “on a cluster” is a hybrid's on the slab, corrected to the named method on a cluster that is cut from it, and so isn't independent of that hybrid's."], "members": [{"member": "SiH(NMe₂)₃", "r²SCAN+rVV10": 0.72, "HSE06-D3(BJ)": 0.75, "rev-vdW-DF2": 0.62, "RPBE": 0.56, "ωB97M-V on a cluster": 0.72}, {"member": "SiMe₃(NMe₂)", "note": "Its own record lists a doubt.", "r²SCAN+rVV10": 0.73, "CCSD(T) on a cluster": 0.79, "HSE06-D3(BJ)": 0.79, "rev-vdW-DF2": 0.7, "RPBE": 0.9, "ωB97M-V on a cluster": 0.75}], "agreement": {"margin": 0.03, "all methods but RPBE and ωB97M-V on a cluster and CCSD(T) on a cluster": {"on_each_member's_sign": {"agree": 2, "disagree": 0}, "on_each_pair's_order": {"agree": 0, "disagree": 0, "too_close_to_tell": 1}}, "all methods": {"on_each_member's_sign": {"agree": 2, "disagree": 0}, "on_each_pair's_order": {"agree": 0, "disagree": 0, "too_close_to_tell": 1}}, "HSE06-D3(BJ) against r²SCAN+rVV10": {"on_each_member's_sign": {"agree": 2, "disagree": 0}, "on_each_pair's_order": {"agree": 0, "disagree": 0, "too_close_to_tell": 1}, "mean_difference": 0.045, "mean_absolute_difference_as_percent_of_the_mean_size": 6.2, "mean_absolute_difference_in_changes_between_members_as_percent_of_their_mean_size": null}, "rev-vdW-DF2 against r²SCAN+rVV10": {"on_each_member's_sign": {"agree": 2, "disagree": 0}, "on_each_pair's_order": {"agree": 0, "disagree": 0, "too_close_to_tell": 1}, "mean_difference": -0.065, "mean_absolute_difference_as_percent_of_the_mean_size": 9.0, "mean_absolute_difference_in_changes_between_members_as_percent_of_their_mean_size": null}, "RPBE against r²SCAN+rVV10": {"on_each_member's_sign": {"agree": 2, "disagree": 0}, "on_each_pair's_order": {"agree": 0, "disagree": 0, "too_close_to_tell": 1}, "mean_difference": 0.005, "mean_absolute_difference_as_percent_of_the_mean_size": 22.8, "mean_absolute_difference_in_changes_between_members_as_percent_of_their_mean_size": null}, "ωB97M-V on a cluster against r²SCAN+rVV10": {"on_each_member's_sign": {"agree": 2, "disagree": 0}, "on_each_pair's_order": {"agree": 0, "disagree": 0, "too_close_to_tell": 1}, "mean_difference": 0.01, "mean_absolute_difference_as_percent_of_the_mean_size": 1.4, "mean_absolute_difference_in_changes_between_members_as_percent_of_their_mean_size": null}}}, {"quantity": "the largest rise on the whole way from the reactants to the products, any desorption included, in eV", "methods_and_checks": ["Plane-wave PAW DFT on slabs in VASP 6.6.1, with no zero-point terms. A learned potential proposed the structures, r²SCAN+rVV10 converged them, and any other method is a single point on those. This sort of step missed our check against measurements. Against 4 measured apparent activation energies, of silanes with silica's OH and of water with Al–CH₃, with zero-point terms added, r²SCAN+rVV10 was off by 0.27 eV on average (31% of their mean size), and too low in 2. On the same structures the error was 0.26 eV (30%) in HSE06-D3(BJ), 0.28 eV (33%) in rev-vdW-DF2, 0.48 eV (56%) in RPBE. Of 5 differences over 0.3 eV between those cases, r²SCAN+rVV10 had the right sign in 3, and was off by 0.45 eV (55%) on average. One reference was measured in supercritical CO₂, and one is our slope through two measured rates. No barrier of a metal precursor, or on a nitride, was checked. As a rough test of energies, one molecule's ligand exchanges in r²SCAN+rVV10 released this share of a whole cycle's measured heat, which includes the film's condensation: 72% for Al₂O₃. These checks, and any counts of repeated searches, are from calculations in our DFT code, another code. On our DFT code's structures for 81 cases, VASP's barriers and energies differed from that code's by a mean 0.016 eV in r²SCAN+rVV10 (1.4% of their mean size), by 0.009 eV or less in HSE06-D3(BJ) and RPBE (under 1%), and by 0.031 eV in rev-vdW-DF2 (3%). In the 38 quickest of 64 cases that were repeated whole, r²SCAN+rVV10's values differed by a median 0.013 eV (1%). But three of those searches ended with another path or site, and had values up to fourfold, or 1.5 eV, apart. RPBE has no dispersion term, so can put a state that dispersion binds, as it does a large adsorbed molecule, far too high. The methods' agreement is therefore also counted without it. A value “on a cluster” is a hybrid's on the slab, corrected to the named method on a cluster that is cut from it, and so isn't independent of that hybrid's."], "members": [{"member": "SiH(NMe₂)₃", "r²SCAN+rVV10": 0.72, "HSE06-D3(BJ)": 0.75, "rev-vdW-DF2": 0.62, "RPBE": 0.9, "ωB97M-V on a cluster": 0.72}, {"member": "SiMe₃(NMe₂)", "note": "Its own record lists a doubt.", "r²SCAN+rVV10": 0.73, "CCSD(T) on a cluster": 0.79, "HSE06-D3(BJ)": 0.79, "rev-vdW-DF2": 0.7, "RPBE": 0.9, "ωB97M-V on a cluster": 0.75}], "agreement": {"margin": 0.03, "all methods but RPBE and ωB97M-V on a cluster and CCSD(T) on a cluster": {"on_each_member's_sign": {"agree": 2, "disagree": 0}, "on_each_pair's_order": {"agree": 0, "disagree": 0, "too_close_to_tell": 1}}, "all methods": {"on_each_member's_sign": {"agree": 2, "disagree": 0}, "on_each_pair's_order": {"agree": 0, "disagree": 0, "too_close_to_tell": 1}}, "HSE06-D3(BJ) against r²SCAN+rVV10": {"on_each_member's_sign": {"agree": 2, "disagree": 0}, "on_each_pair's_order": {"agree": 0, "disagree": 0, "too_close_to_tell": 1}, "mean_difference": 0.045, "mean_absolute_difference_as_percent_of_the_mean_size": 6.2, "mean_absolute_difference_in_changes_between_members_as_percent_of_their_mean_size": null}, "rev-vdW-DF2 against r²SCAN+rVV10": {"on_each_member's_sign": {"agree": 2, "disagree": 0}, "on_each_pair's_order": {"agree": 0, "disagree": 0, "too_close_to_tell": 1}, "mean_difference": -0.065, "mean_absolute_difference_as_percent_of_the_mean_size": 9.0, "mean_absolute_difference_in_changes_between_members_as_percent_of_their_mean_size": null}, "RPBE against r²SCAN+rVV10": {"on_each_member's_sign": {"agree": 2, "disagree": 0}, "on_each_pair's_order": {"agree": 0, "disagree": 0, "too_close_to_tell": 1}, "mean_difference": 0.175, "mean_absolute_difference_as_percent_of_the_mean_size": 24.1, "mean_absolute_difference_in_changes_between_members_as_percent_of_their_mean_size": null}, "ωB97M-V on a cluster against r²SCAN+rVV10": {"on_each_member's_sign": {"agree": 2, "disagree": 0}, "on_each_pair's_order": {"agree": 0, "disagree": 0, "too_close_to_tell": 1}, "mean_difference": 0.01, "mean_absolute_difference_as_percent_of_the_mean_size": 1.4, "mean_absolute_difference_in_changes_between_members_as_percent_of_their_mean_size": null}}}, {"quantity": "the saddle's energy from the gas, in eV", "methods_and_checks": ["Plane-wave PAW DFT on slabs in VASP 6.6.1, with no zero-point terms. A learned potential proposed the structures, r²SCAN+rVV10 converged them, and any other method is a single point on those. This sort of step missed our check against measurements. Against 4 measured apparent activation energies, of silanes with silica's OH and of water with Al–CH₃, with zero-point terms added, r²SCAN+rVV10 was off by 0.27 eV on average (31% of their mean size), and too low in 2. On the same structures the error was 0.26 eV (30%) in HSE06-D3(BJ), 0.28 eV (33%) in rev-vdW-DF2, 0.48 eV (56%) in RPBE. Of 5 differences over 0.3 eV between those cases, r²SCAN+rVV10 had the right sign in 3, and was off by 0.45 eV (55%) on average. One reference was measured in supercritical CO₂, and one is our slope through two measured rates. No barrier of a metal precursor, or on a nitride, was checked. As a rough test of energies, one molecule's ligand exchanges in r²SCAN+rVV10 released this share of a whole cycle's measured heat, which includes the film's condensation: 72% for Al₂O₃. These checks, and any counts of repeated searches, are from calculations in our DFT code, another code. On our DFT code's structures for 81 cases, VASP's barriers and energies differed from that code's by a mean 0.016 eV in r²SCAN+rVV10 (1.4% of their mean size), by 0.009 eV or less in HSE06-D3(BJ) and RPBE (under 1%), and by 0.031 eV in rev-vdW-DF2 (3%). In the 38 quickest of 64 cases that were repeated whole, r²SCAN+rVV10's values differed by a median 0.013 eV (1%). But three of those searches ended with another path or site, and had values up to fourfold, or 1.5 eV, apart. RPBE has no dispersion term, so can put a state that dispersion binds, as it does a large adsorbed molecule, far too high. The methods' agreement is therefore also counted without it. A value “on a cluster” is a hybrid's on the slab, corrected to the named method on a cluster that is cut from it, and so isn't independent of that hybrid's."], "members": [{"member": "SiH(NMe₂)₃", "r²SCAN+rVV10": -0.48, "HSE06-D3(BJ)": -0.41, "rev-vdW-DF2": -0.48, "RPBE": 0.9, "ωB97M-V on a cluster": -0.47}, {"member": "SiMe₃(NMe₂)", "note": "Its own record lists a doubt.", "r²SCAN+rVV10": -0.24, "CCSD(T) on a cluster": -0.21, "HSE06-D3(BJ)": -0.19, "rev-vdW-DF2": -0.24, "RPBE": 0.88, "ωB97M-V on a cluster": -0.24}], "agreement": {"margin": 0.03, "all methods but RPBE and ωB97M-V on a cluster and CCSD(T) on a cluster": {"on_each_member's_sign": {"agree": 2, "disagree": 0}, "on_each_pair's_order": {"agree": 1, "disagree": 0}}, "all methods": {"on_each_member's_sign": {"agree": 0, "disagree": 2}, "on_each_pair's_order": {"agree": 0, "disagree": 0, "too_close_to_tell": 1}}, "HSE06-D3(BJ) against r²SCAN+rVV10": {"on_each_member's_sign": {"agree": 2, "disagree": 0}, "on_each_pair's_order": {"agree": 1, "disagree": 0}, "mean_difference": 0.06, "mean_absolute_difference_as_percent_of_the_mean_size": 16.7, "mean_absolute_difference_in_changes_between_members_as_percent_of_their_mean_size": 8.3}, "rev-vdW-DF2 against r²SCAN+rVV10": {"on_each_member's_sign": {"agree": 2, "disagree": 0}, "on_each_pair's_order": {"agree": 1, "disagree": 0}, "mean_difference": 0.0, "mean_absolute_difference_as_percent_of_the_mean_size": 0.0, "mean_absolute_difference_in_changes_between_members_as_percent_of_their_mean_size": 0.0}, "RPBE against r²SCAN+rVV10": {"on_each_member's_sign": {"agree": 0, "disagree": 2}, "on_each_pair's_order": {"agree": 0, "disagree": 0, "too_close_to_tell": 1}, "mean_difference": 1.25, "mean_absolute_difference_as_percent_of_the_mean_size": 347.2, "mean_absolute_difference_in_changes_between_members_as_percent_of_their_mean_size": 108.3}, "ωB97M-V on a cluster against r²SCAN+rVV10": {"on_each_member's_sign": {"agree": 2, "disagree": 0}, "on_each_pair's_order": {"agree": 1, "disagree": 0}, "mean_difference": 0.005, "mean_absolute_difference_as_percent_of_the_mean_size": 1.4, "mean_absolute_difference_in_changes_between_members_as_percent_of_their_mean_size": 4.2}}}, {"quantity": "the adsorption energy, in eV", "methods_and_checks": ["Plane-wave PAW DFT on slabs in VASP 6.6.1, with no zero-point terms. A learned potential proposed the structures, r²SCAN+rVV10 converged them, and any other method is a single point on those. This sort of step missed our check against measurements. Against 4 measured apparent activation energies, of silanes with silica's OH and of water with Al–CH₃, with zero-point terms added, r²SCAN+rVV10 was off by 0.27 eV on average (31% of their mean size), and too low in 2. On the same structures the error was 0.26 eV (30%) in HSE06-D3(BJ), 0.28 eV (33%) in rev-vdW-DF2, 0.48 eV (56%) in RPBE. Of 5 differences over 0.3 eV between those cases, r²SCAN+rVV10 had the right sign in 3, and was off by 0.45 eV (55%) on average. One reference was measured in supercritical CO₂, and one is our slope through two measured rates. No barrier of a metal precursor, or on a nitride, was checked. As a rough test of energies, one molecule's ligand exchanges in r²SCAN+rVV10 released this share of a whole cycle's measured heat, which includes the film's condensation: 72% for Al₂O₃. These checks, and any counts of repeated searches, are from calculations in our DFT code, another code. On our DFT code's structures for 81 cases, VASP's barriers and energies differed from that code's by a mean 0.016 eV in r²SCAN+rVV10 (1.4% of their mean size), by 0.009 eV or less in HSE06-D3(BJ) and RPBE (under 1%), and by 0.031 eV in rev-vdW-DF2 (3%). In the 38 quickest of 64 cases that were repeated whole, r²SCAN+rVV10's values differed by a median 0.013 eV (1%). But three of those searches ended with another path or site, and had values up to fourfold, or 1.5 eV, apart. RPBE has no dispersion term, so can put a state that dispersion binds, as it does a large adsorbed molecule, far too high. The methods' agreement is therefore also counted without it. A value “on a cluster” is a hybrid's on the slab, corrected to the named method on a cluster that is cut from it, and so isn't independent of that hybrid's."], "members": [{"member": "SiH(NMe₂)₃", "r²SCAN+rVV10": -1.2, "HSE06-D3(BJ)": -1.16, "rev-vdW-DF2": -1.1, "RPBE": 0.34, "ωB97M-V on a cluster": -1.18}, {"member": "SiMe₃(NMe₂)", "note": "Its own record lists a doubt.", "r²SCAN+rVV10": -0.97, "CCSD(T) on a cluster": -1.0, "HSE06-D3(BJ)": -0.98, "rev-vdW-DF2": -0.94, "RPBE": -0.03, "ωB97M-V on a cluster": -0.99}], "agreement": {"margin": 0.03, "all methods but RPBE and ωB97M-V on a cluster and CCSD(T) on a cluster": {"on_each_member's_sign": {"agree": 2, "disagree": 0}, "on_each_pair's_order": {"agree": 1, "disagree": 0}}, "all methods": {"on_each_member's_sign": {"agree": 0, "disagree": 1, "too_close_to_tell": 1}, "on_each_pair's_order": {"agree": 0, "disagree": 1}}, "HSE06-D3(BJ) against r²SCAN+rVV10": {"on_each_member's_sign": {"agree": 2, "disagree": 0}, "on_each_pair's_order": {"agree": 1, "disagree": 0}, "mean_difference": 0.015, "mean_absolute_difference_as_percent_of_the_mean_size": 2.3, "mean_absolute_difference_in_changes_between_members_as_percent_of_their_mean_size": 21.7}, "rev-vdW-DF2 against r²SCAN+rVV10": {"on_each_member's_sign": {"agree": 2, "disagree": 0}, "on_each_pair's_order": {"agree": 1, "disagree": 0}, "mean_difference": 0.065, "mean_absolute_difference_as_percent_of_the_mean_size": 6.0, "mean_absolute_difference_in_changes_between_members_as_percent_of_their_mean_size": 30.4}, "RPBE against r²SCAN+rVV10": {"on_each_member's_sign": {"agree": 0, "disagree": 1, "too_close_to_tell": 1}, "on_each_pair's_order": {"agree": 0, "disagree": 1}, "mean_difference": 1.24, "mean_absolute_difference_as_percent_of_the_mean_size": 114.3, "mean_absolute_difference_in_changes_between_members_as_percent_of_their_mean_size": 260.9}, "ωB97M-V on a cluster against r²SCAN+rVV10": {"on_each_member's_sign": {"agree": 2, "disagree": 0}, "on_each_pair's_order": {"agree": 1, "disagree": 0}, "mean_difference": 0.0, "mean_absolute_difference_as_percent_of_the_mean_size": 1.8, "mean_absolute_difference_in_changes_between_members_as_percent_of_their_mean_size": 17.4}}}, {"quantity": "the reaction energy, in eV", "methods_and_checks": ["Plane-wave PAW DFT on slabs in VASP 6.6.1, with no zero-point terms. A learned potential proposed the structures, r²SCAN+rVV10 converged them, and any other method is a single point on those. This sort of step missed our check against measurements. Against 4 measured apparent activation energies, of silanes with silica's OH and of water with Al–CH₃, with zero-point terms added, r²SCAN+rVV10 was off by 0.27 eV on average (31% of their mean size), and too low in 2. On the same structures the error was 0.26 eV (30%) in HSE06-D3(BJ), 0.28 eV (33%) in rev-vdW-DF2, 0.48 eV (56%) in RPBE. Of 5 differences over 0.3 eV between those cases, r²SCAN+rVV10 had the right sign in 3, and was off by 0.45 eV (55%) on average. One reference was measured in supercritical CO₂, and one is our slope through two measured rates. No barrier of a metal precursor, or on a nitride, was checked. As a rough test of energies, one molecule's ligand exchanges in r²SCAN+rVV10 released this share of a whole cycle's measured heat, which includes the film's condensation: 72% for Al₂O₃. These checks, and any counts of repeated searches, are from calculations in our DFT code, another code. On our DFT code's structures for 81 cases, VASP's barriers and energies differed from that code's by a mean 0.016 eV in r²SCAN+rVV10 (1.4% of their mean size), by 0.009 eV or less in HSE06-D3(BJ) and RPBE (under 1%), and by 0.031 eV in rev-vdW-DF2 (3%). In the 38 quickest of 64 cases that were repeated whole, r²SCAN+rVV10's values differed by a median 0.013 eV (1%). But three of those searches ended with another path or site, and had values up to fourfold, or 1.5 eV, apart. RPBE has no dispersion term, so can put a state that dispersion binds, as it does a large adsorbed molecule, far too high. The methods' agreement is therefore also counted without it. A value “on a cluster” is a hybrid's on the slab, corrected to the named method on a cluster that is cut from it, and so isn't independent of that hybrid's."], "members": [{"member": "SiH(NMe₂)₃", "r²SCAN+rVV10": -1.17, "HSE06-D3(BJ)": -1.17, "rev-vdW-DF2": -1.11, "RPBE": -0.67}, {"member": "SiMe₃(NMe₂)", "note": "Its own record lists a doubt.", "r²SCAN+rVV10": -1.06, "HSE06-D3(BJ)": -1.07, "rev-vdW-DF2": -0.99, "RPBE": -0.57}], "agreement": {"margin": 0.03, "all methods but RPBE": {"on_each_member's_sign": {"agree": 2, "disagree": 0}, "on_each_pair's_order": {"agree": 1, "disagree": 0}}, "all methods": {"on_each_member's_sign": {"agree": 2, "disagree": 0}, "on_each_pair's_order": {"agree": 1, "disagree": 0}}, "HSE06-D3(BJ) against r²SCAN+rVV10": {"on_each_member's_sign": {"agree": 2, "disagree": 0}, "on_each_pair's_order": {"agree": 1, "disagree": 0}, "mean_difference": -0.005, "mean_absolute_difference_as_percent_of_the_mean_size": 0.4, "mean_absolute_difference_in_changes_between_members_as_percent_of_their_mean_size": 9.1}, "rev-vdW-DF2 against r²SCAN+rVV10": {"on_each_member's_sign": {"agree": 2, "disagree": 0}, "on_each_pair's_order": {"agree": 1, "disagree": 0}, "mean_difference": 0.065, "mean_absolute_difference_as_percent_of_the_mean_size": 5.8, "mean_absolute_difference_in_changes_between_members_as_percent_of_their_mean_size": 9.1}, "RPBE against r²SCAN+rVV10": {"on_each_member's_sign": {"agree": 2, "disagree": 0}, "on_each_pair's_order": {"agree": 1, "disagree": 0}, "mean_difference": 0.495, "mean_absolute_difference_as_percent_of_the_mean_size": 44.4, "mean_absolute_difference_in_changes_between_members_as_percent_of_their_mean_size": 9.1}}}]}